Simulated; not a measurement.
{"formula": "Zr4GaSnN2", "space_group": "P-6m2", "property": "Mössbauer parameters", "of": {"nucleus": "119Sn"}, "method": {"name": "r²SCAN", "program": "dft", "known_error": "In our tests its isomer shifts missed 27 measured ones by 0.12 mm/s on average, and its splittings were typically a quarter off, and too large for tin(II)."}, "notes": ["The parameters are for atoms at rest. Velocities are for the γ ray of 23.87 keV. The splitting has the sign of eQVzz, for the excited level's tabulated quadrupole moment Q of −132 mb (Stone, IAEA, INDC(NDS)-0833, 2021).", "The isomer shift is against CaSnO₃ or SnO₂, from the density at the nucleus by a straight line that is fitted to the measured shifts of 27 sites. How well it ranks similar crystals hasn't been tested.", "Spin–orbit coupling is left out, which can move the gradients at and beside Sn. In our tests it moved some heavy elements' by next to nothing, and Bi's in Bi₂Se₃ by over half."], "structure": {"cell": {"a": 3.284, "c": 14.301}, "sites": [["Zr", "2g", 0, 0, 0.3319], ["Zr", "2h", "1/3", "2/3", 0.1553], ["Ga", "1a", 0, 0, 0], ["Sn", "1d", "1/3", "2/3", 0.5], ["N", "2i", "2/3", "1/3", 0.2418]], "relaxed_in": "r²SCAN", "starting_structure": "a calculated one from the Open Quantum Materials Database"}, "values": {"sites": {"Sn": {"isomer_shift_mm_per_s": 2.01, "quadrupole_splitting_mm_per_s": 2.3, "Vzz_1e21_V_per_m2": -27.7, "asymmetry": 0, "Vzz_axis": "along c"}}}, "ground_state": {"method": "r²SCAN", "program": "dft", "energy_above_hull_meV_per_atom": 90, "magnetic_order": "none"}, "notes_on_the_results": {"notes": ["By Löwdin's projections, Sn's valence shell holds 1.40 s and 2.86 p electrons, of which the p orbital along the axis of Vzz holds 1.19 electrons, and the two across it 0.83 each on average. These counts move charge from anions to cations, so they compare only between sites with like neighbours, and to about 0.03 electron. In our tests such counts followed large changes of a gradient, but not always those of about 10%. In a few test crystals an s electron was worth about +3.6 mm/s of shift, and a p electron −0.4."]}, "run_times": {"this_property": ["r²SCAN single point with electric field gradients (8 atoms, 3,750 k-points): 23 s on 16 vCPUs (Intel Xeon).", "r²SCAN single point with electric field gradients (8 atoms, 1,805 k-points): 61 s on 4 vCPUs (Intel Xeon).", "r²SCAN single point (8 atoms, 900 k-points): 46 s on 4 vCPUs (Intel Xeon).", "Together these used 13 vCPU-minutes."]}}